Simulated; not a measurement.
{"formula": "Sr2Mg3In", "space_group": "R-3m", "property": "Bader charges", "method": {"name": "r²SCAN, with Bader's analysis of the density", "program": "our DFT code", "known_error": "In our tests on over 100 crystals, our DFT code's and VASP's mean charges of an element differed by 0.01 e in the median, and by about 0.3 e at most, in perchlorates, where our DFT code's match a calculation with all the electrons."}, "notes": ["A Bader charge is not an oxidation state: in a salt it's usually smaller, and in an alloy it also counts how the atoms share the space.", "Our own script averages the atoms' charges, and gives any maximum of the density on a bond between two like atoms of a non-metal or metalloid to those atoms.", "Electrons between the atoms, as in an electride, count as an atom's unless the density has a maximum there."], "structure": {"cell": {"a": 6.304, "c": 15.748}, "sites": [["Sr", "6c", 0, 0, 0.3731], ["Mg", "9d", 0.5, 0, 0.5], ["In", "3a", 0, 0, 0]], "relaxed_in": "r²SCAN", "starting_structure": "a calculated one from the Alexandria database"}, "values": {"mean_charges_e": {"Sr": 1.21, "Mg": -0.04, "In": -2.29}, "mean_basin_volumes_Å3": {"Sr": 23.6, "Mg": 26.8, "In": 53.1}}, "ground_state": {"method": "r²SCAN", "program": "our DFT code", "energy_above_hull_meV_per_atom": 16, "magnetic_order": "none"}, "run_times": {"this_property": ["Our DFT code, r²SCAN single point with Bader charges (6 atoms, 8×8×8 k-mesh): 15 s on 4 vCPUs (AMD EPYC)."]}}